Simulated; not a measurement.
{"subject": "A step of wet etching: the Si–O bond of Si(OH)₂–O in the ring Si(OH)₂O(SiH₂O)₃, attacked in water by OH⁻, with 3 further water molecules", "context": "The cluster is a free molecule that stands for one site of SiO₂, with no lattice to hold it. The etchant is met in TMAH, KOH and ammonia baths. Clusters and etchants are crossed systematically, so this needn't be a workable etch, and one step's rate isn't a film's etch rate.", "cluster_smiles": "O[Si:1]1(O)O[SiH2]O[SiH2]O[SiH2][O:2]1", "etchant_smiles": "[OH-:3]", "numbered_atoms": "1 is the centre, 2 leaves it, and 3 or an atom like it attacks. Protons on N, O, S and halogens are free to move, so the names are of the starting forms.", "total_charge": -1, "method": {"search": "A learned potential (OrbMol-v2), with a correction for the solvent that we fitted to DFT, searched at random for the complexes, intermediates and saddles, with protons passing directly or by way of the other molecules. It kept only paths on which the named etchant breaks the named bond, though a water may bind the centre too, and which leave the cluster's other bonds whole. So an attack by another of the molecules, on another bond or on a capping group may be faster. Most of that search ran on a quicker network that we taught to copy the potential, which then refined the lowest. All structures are closed shells, so no path by way of radicals, or of the solid's own electrons and holes, was searched.", "structures_and_vibrations": "B3LYP-D4 in PySCF, in a C-PCM continuum of water with SMD's radii (but at least 2 Å for metals), then converged the lowest candidates, followed each saddle downhill to both its ends by relaxations in short steps, and gave the vibrations, by differences of its forces. Its basis is def2-SVP on H to F, and def2-TZVP on heavier atoms without the main groups' f functions, with diffuse functions on N, chalcogens and halogens. Every structure, vibration and energy here is from DFT or beyond. ", "energies": "Final energies are single points by PySCF, in the def2-TZVPD basis with density fitting, in SMD's continuum of water at 25 °C, with SMD18's radii for Br and I and at least 2 Å for each metal. Elements past Kr have def2's scalar-relativistic core potentials, and there is no other relativity, no spin–orbit coupling and no counterpoise correction. The second continuum is C-PCM, with 1.2 times the van der Waals radii (1.32 Å for H, and at least 2.4 Å for metals) and no surface tensions. The values in a vacuum are on the same structures. There most ions with two or more negative charges don't bind their last electrons, which only the basis holds in. CCSD(T) is a composite estimate of its basis limit in a vacuum, with ωB97M-V's solvation energy added: Hartree–Fock in quadruple zeta, MP2's correlation extrapolated from triple and quadruple zeta (both by PySCF), and Psi4's DLPNO-CCSD(T) less its local MP2 in triple zeta, with its normal cut-offs, but for a tight one on pairs and looser ones on triples. The bases are jun-cc-pV(n+d)Z for H, B to F and Al to Cl, cc-pwCVnZ for the d block, and aug-cc-pwCVnZ less its highest diffuse shell for the heavier p block, with core potentials from Cu on. The d block's outer cores and the heavier p block's d shells are correlated, and other cores are frozen. On 14 small reactions of ours, the local approximation was 0.014 eV (0.6% of their mean size) from canonical CCSD(T) on average, and at most 0.04 eV (3%), and bound every complex a little too weakly.", "charges_and_bond_orders": "Charges, Wiberg's bond orders (both in intrinsic atomic orbitals) and frontier levels are ωB97M-V's in SMD. Atoms are numbered by their lines in that point's own structure, and angles are in degrees.", "free_energies": "A free energy adds to each method's energy the zero-point and thermal terms of a rigid rotor and harmonic oscillator, with Grimme's free-rotor entropy for soft modes, at 1 mol/L. Each state is the lowest arrangement that was found for it, with no symmetry number or entropy of conformers, so values are for one bond. Changes of conformer and of hydrogen bonds, the moves of protons away from an intermediate's centre or within the reactants' and products' complexes, and a metal's uptake of water are all taken to be fast.", "barriers_and_rates": "The barrier is the largest rise in free energy along the path, from the separate reactants, their complex, or any intermediate that is reached before that rise's top. B3LYP-D4, with estimated thermal terms, judges which minima off the path are so reached. But where such a minimum seemed deep enough to raise the barrier, and its way in lay within about 30 kJ/mol of that top, ωB97M-V at 25 °C settles it for all methods. Every method's barrier is along the path that is lowest by ωB97M-V, which needn't be its own lowest. Rates are Eyring's, with no tunnelling or recrossing. The continuum is that of pure water at 25 °C at every temperature, which is a rough stand-in for a hot or concentrated bath, and its own entropy is counted in the energy. Bringing molecules together costs a gas's entropy here, so a barrier from the separate reactants probably grows too fast with temperature, by roughly 15 kJ/mol in 100 K, and these rates give no reliable activation energy."}, "known_errors": "These calculations missed their check against measurements, in every method. On 31 measured rates of molecules in water, ωB97M-V's barriers are 13 kJ/mol (17%) off on average, which is over a hundredfold in rate. It orders 49 of 53 clearly different pairs of molecules' rates rightly, but its differences are about as far off as the measured ones are large. Against 19 etch rates of Si, Ge and their compounds, each taken as one site's barrier, it's 27 kJ/mol (30%) off, and orders only 16 of 21 clear pairs rightly, so it doesn't predict selectivities. Its 22 activation energies are 30 kJ/mol (51%) too low on average. No molecule tested an oxidation, fluoride's attack on Si, or any bond of Si or Ge but Si–O, and nothing tested HfO₂, ZrO₂, a low-k film or any III–V compound but AlN. For Si–O bonds, ωB97M-V's barriers are 13 kJ/mol (19%) too high on average for four methylsiloxanes with H₃O⁺ and OH⁻, but 30 (30%) too low against six etch rates of silica. Water's own path also runs in such a bath, so a barrier above water's doesn't mean that this etchant slows the step. In our own tests, three new searches in place of the one, with an earlier and less thorough way of following them up, moved 102 barriers by 4 kJ/mol (6%) on average, 13 of them by over 10, and by at most 26. Converging and vibrating the structures again in a triple-zeta basis on every atom moved 21 smaller cases' barriers by 1.2 kJ/mol (1.4%) on average, and by at most 4. The forces leave out the grid's response. Adding it, on a finer grid, moved 34 structures' free energies by 0.3 kJ/mol on average (0.4% of a typical barrier), and by at most 3.", "separate_reactants": {"about": "The zero of every level is the cluster alone at 1 mol/L, and the etchant together with its waters at 1 mol/L, each in the continuum.", "cluster": {"centre": "Si2", "centre's_charge": 1.97, "centre's_neighbours": [{"atoms": "Si2–O10", "group": "O(Si), which leaves", "length_ang": 1.622, "bond_order": 0.71, "charge": -1.02, "hydrogen_bonds_accepted": 0}, {"atoms": "Si2–O1", "group": "OH", "length_ang": 1.634, "bond_order": 0.75, "charge": -0.91, "hydrogen_bonds_accepted": 0, "angle_from_the_leaving_atom": 105}, {"atoms": "Si2–O3", "group": "OH", "length_ang": 1.631, "bond_order": 0.76, "charge": -0.91, "hydrogen_bonds_accepted": 0, "angle_from_the_leaving_atom": 111}, {"atoms": "Si2–O4", "group": "O(Si)", "length_ang": 1.618, "bond_order": 0.72, "charge": -1.02, "hydrogen_bonds_accepted": 0, "angle_from_the_leaving_atom": 111}], "highest_filled_eV": -10.744, "lowest_empty_eV": 0.69, "imaginary_modes_counted_as_real_per_cm": ["8i"]}, "etchant_with_its_waters": {"molecules": "OH⁻ + 3 H₂O", "highest_filled_eV": -9.85}}, "mechanism": "associative: the centre takes a new group, and the bond breaks afterwards", "lowest_path_found": [{"point": "the reactants' complex", "molecules": "Si₄H₇O₆⁻ + 4 H₂O", "free_energy_at_25_C_kJ_per_mol": {"ωB97M-V": -23.1, "PBE0-D3(BJ)": -23.6, "r²SCAN-D4": -26.4, "LC-ωPBE-D3(BJ)": -20.0, "ωB97M-V in C-PCM": -23.7}, "energy_without_thermal_terms_by_ωB97M-V_kJ_per_mol": -96.8, "centre": "Si2", "centre's_charge": 1.88, "centre's_neighbours": [{"atoms": "Si2–O10", "group": "O(Si), which leaves", "length_ang": 1.657, "bond_order": 0.66, "charge": -1.02, "hydrogen_bonds_accepted": 0}, {"atoms": "Si2–O1", "group": "OH", "length_ang": 1.639, "bond_order": 0.76, "charge": -0.94, "hydrogen_bonds_accepted": 0, "angle_from_the_leaving_atom": 107}, {"atoms": "Si2–O3", "group": "O", "length_ang": 1.588, "bond_order": 0.92, "charge": -1.04, "hydrogen_bonds_accepted": 3, "angle_from_the_leaving_atom": 111}, {"atoms": "Si2–O4", "group": "O(Si)", "length_ang": 1.654, "bond_order": 0.67, "charge": -1.02, "hydrogen_bonds_accepted": 0, "angle_from_the_leaving_atom": 106}]}, {"point": "saddle 1", "what": "Between the two ends of its descents, Si2–O11 forms and H16 moves from O11 to O3.", "unstable_mode_per_cm": "188i", "that_mode_mostly_changes": ["Si2–O11"], "free_energy_at_25_C_kJ_per_mol": {"ωB97M-V": 42.3, "PBE0-D3(BJ)": 47.9, "r²SCAN-D4": 38.7, "LC-ωPBE-D3(BJ)": 49.5, "ωB97M-V in C-PCM": 35.4}, "energy_without_thermal_terms_by_ωB97M-V_kJ_per_mol": -38.9, "centre": "Si2", "centre's_charge": 1.88, "centre's_neighbours": [{"atoms": "Si2–O10", "group": "O(Si), which leaves", "length_ang": 1.644, "bond_order": 0.69, "charge": -1.01, "hydrogen_bonds_accepted": 0}, {"atoms": "Si2–O1", "group": "OH", "length_ang": 1.648, "bond_order": 0.72, "charge": -0.9, "hydrogen_bonds_accepted": 1, "angle_from_the_leaving_atom": 114}, {"atoms": "Si2–O3", "group": "OH", "length_ang": 1.643, "bond_order": 0.76, "charge": -0.91, "hydrogen_bonds_accepted": 0, "angle_from_the_leaving_atom": 116}, {"atoms": "Si2–O4", "group": "O(Si)", "length_ang": 1.676, "bond_order": 0.64, "charge": -1.02, "hydrogen_bonds_accepted": 0, "angle_from_the_leaving_atom": 102}, {"atoms": "Si2–O11", "group": "OH", "length_ang": 2.408, "bond_order": 0.2, "charge": -0.91, "hydrogen_bonds_accepted": 2, "angle_from_the_leaving_atom": 83}]}, {"point": "intermediate 1", "what": "an adduct", "molecules": "Si₄H₉O₇⁻ + 3 H₂O", "free_energy_at_25_C_kJ_per_mol": {"ωB97M-V": 4.3, "PBE0-D3(BJ)": 13.5, "r²SCAN-D4": 6.3, "LC-ωPBE-D3(BJ)": 11.5, "ωB97M-V in C-PCM": 3.2}, "energy_without_thermal_terms_by_ωB97M-V_kJ_per_mol": -88.0, "centre": "Si2", "centre's_charge": 1.86, "centre's_neighbours": [{"atoms": "Si2–O10", "group": "O(Si), which leaves", "length_ang": 1.692, "bond_order": 0.62, "charge": -1.02, "hydrogen_bonds_accepted": 0}, {"atoms": "Si2–O1", "group": "OH", "length_ang": 1.696, "bond_order": 0.66, "charge": -0.88, "hydrogen_bonds_accepted": 1, "angle_from_the_leaving_atom": 120}, {"atoms": "Si2–O3", "group": "OH", "length_ang": 1.687, "bond_order": 0.69, "charge": -0.93, "hydrogen_bonds_accepted": 0, "angle_from_the_leaving_atom": 116}, {"atoms": "Si2–O4", "group": "O(Si)", "length_ang": 1.769, "bond_order": 0.53, "charge": -1.02, "hydrogen_bonds_accepted": 0, "angle_from_the_leaving_atom": 91}, {"atoms": "Si2–O11", "group": "OH", "length_ang": 1.778, "bond_order": 0.54, "charge": -0.91, "hydrogen_bonds_accepted": 1, "angle_from_the_leaving_atom": 91}]}, {"point": "saddle 2", "what": "Between the two ends of its descents, Si2–O10 breaks.", "unstable_mode_per_cm": "197i", "that_mode_mostly_changes": ["Si2–O10"], "free_energy_at_25_C_kJ_per_mol": {"ωB97M-V": 25.0, "PBE0-D3(BJ)": 31.3, "r²SCAN-D4": 23.8, "LC-ωPBE-D3(BJ)": 33.8, "ωB97M-V in C-PCM": 21.6}, "energy_without_thermal_terms_by_ωB97M-V_kJ_per_mol": -57.6, "centre": "Si2", "centre's_charge": 1.89, "centre's_neighbours": [{"atoms": "Si2–O10", "group": "O(Si), which leaves", "length_ang": 2.293, "bond_order": 0.22, "charge": -1.03, "hydrogen_bonds_accepted": 1}, {"atoms": "Si2–O1", "group": "OH", "length_ang": 1.654, "bond_order": 0.73, "charge": -0.92, "hydrogen_bonds_accepted": 0, "angle_from_the_leaving_atom": 78}, {"atoms": "Si2–O3", "group": "OH", "length_ang": 1.689, "bond_order": 0.66, "charge": -0.94, "hydrogen_bonds_accepted": 0, "angle_from_the_leaving_atom": 171}, {"atoms": "Si2–O4", "group": "O(Si)", "length_ang": 1.654, "bond_order": 0.65, "charge": -1.02, "hydrogen_bonds_accepted": 0, "angle_from_the_leaving_atom": 84}, {"atoms": "Si2–O11", "group": "OH", "length_ang": 1.643, "bond_order": 0.76, "charge": -0.93, "hydrogen_bonds_accepted": 0, "angle_from_the_leaving_atom": 84}]}, {"point": "the products' complex", "molecules": "Si₄H₉O₇⁻ + 3 H₂O", "free_energy_at_25_C_kJ_per_mol": {"ωB97M-V": -13.3, "PBE0-D3(BJ)": -17.4, "r²SCAN-D4": -23.0, "LC-ωPBE-D3(BJ)": -9.1, "ωB97M-V in C-PCM": -18.1}, "energy_without_thermal_terms_by_ωB97M-V_kJ_per_mol": -90.2, "centre": "Si2", "centre's_charge": 1.92, "centre's_neighbours": [{"atoms": "Si2–O10", "group": "O(Si), which leaves", "length_ang": 3.478, "bond_order": 0, "charge": -1.06, "hydrogen_bonds_accepted": 2}, {"atoms": "Si2–O1", "group": "OH", "length_ang": 1.631, "bond_order": 0.76, "charge": -0.94, "hydrogen_bonds_accepted": 1}, {"atoms": "Si2–O3", "group": "OH", "length_ang": 1.629, "bond_order": 0.78, "charge": -0.94, "hydrogen_bonds_accepted": 0}, {"atoms": "Si2–O4", "group": "O(Si)", "length_ang": 1.636, "bond_order": 0.69, "charge": -1.02, "hydrogen_bonds_accepted": 0}, {"atoms": "Si2–O11", "group": "OH", "length_ang": 1.636, "bond_order": 0.76, "charge": -0.95, "hydrogen_bonds_accepted": 0}]}], "barrier": {"at_25_C_kJ_per_mol": {"ωB97M-V": 65.3, "PBE0-D3(BJ)": 71.5, "r²SCAN-D4": 65.2, "LC-ωPBE-D3(BJ)": 69.5, "ωB97M-V in C-PCM": 59.1}, "range_over_the_methods_kJ_per_mol": 12.4, "that_range_as_percent_of_ωB97M-V's_barrier": 19, "by_ωB97M-V_it_runs": "from the reactants' complex to saddle 1", "its_parts_by_ωB97M-V_kJ_per_mol": {"energy_in_a_vacuum": 38.7, "the_continuum": 19.2, "zero_point_energy": 0.0, "thermal_enthalpy": -5.2, "minus_T_times_entropy": 12.6}, "the_same_rise_by_the_structures'_B3LYP-D4_kJ_per_mol": 78.9}, "rates": [{"celsius": 25, "barrier_by_ωB97M-V_kJ_per_mol": 65.3, "log10_of_the_rate_per_second_with_1_mol_per_L_of_etchant": {"ωB97M-V": 1.3, "PBE0-D3(BJ)": 0.3, "r²SCAN-D4": 1.4, "LC-ωPBE-D3(BJ)": 0.6, "ωB97M-V in C-PCM": 2.4}, "log10_of_the_dilute_rate_constant_from_the_separate_reactants_by_ωB97M-V_L_per_mol_s": 5.4}, {"celsius": 80, "barrier_by_ωB97M-V_kJ_per_mol": 67.1, "log10_of_the_rate_per_second_with_1_mol_per_L_of_etchant": {"ωB97M-V": 2.9, "PBE0-D3(BJ)": 2.0, "r²SCAN-D4": 3.0, "LC-ωPBE-D3(BJ)": 2.3, "ωB97M-V in C-PCM": 3.9}}], "net_reaction": {"about": "That bond's reaction with the neutral reagent, between separate molecules in the continuum with no explicit water, each at 1 mol/L but for water, which is pure. Against eight measured equilibria, ωB97M-V's net reactions are 28 kJ/mol (109%) too favourable for the four in which HF replaces a borate's OH, and 6 (47%) off on average for the rest.", "smiles": "O + O[Si]1(O)O[SiH2]O[SiH2]O[SiH2]O1 >> O[SiH2]O[SiH2]O[SiH2]O[Si](O)(O)O", "free_energy_at_25_C_kJ_per_mol": {"ωB97M-V": 27.7, "PBE0-D3(BJ)": 26.9, "r²SCAN-D4": 25.2, "LC-ωPBE-D3(BJ)": 29.2, "CCSD(T)": 32.8, "ωB97M-V in C-PCM": 27.3}, "energy_without_thermal_terms_by_ωB97M-V_kJ_per_mol": -7.5}, "starts_in_the_search": 9049, "series": ["Si(OH)₂ in a ring of O and SiH₂, in which what changes is the ring's size", "Si(OH)₂–O in the ring Si(OH)₂O(SiH₂O)₃ with each etchant"], "structures_ang": {"the separate cluster": ["O -2.211 0.746 1.467", "Si -0.635 1.121 1.252", "O -0.137 2.342 2.213", "O -0.339 1.629 -0.256", "Si 0.154 1.433 -1.803", "O 0.907 -0.010 -1.973", "Si 0.904 -1.643 -1.851", "O 0.409 -2.089 -0.355", "Si 0.445 -1.830 1.262", "O 0.181 -0.243 1.573", "H -2.886 1.430 1.338", "H -0.275 2.275 3.170", "H -1.032 1.480 -2.681", "H 1.126 2.494 -2.123", "H -0.047 -2.215 -2.824", "H 2.286 -2.110 -2.078", "H 1.777 -2.171 1.799", "H -0.627 -2.641 1.869"], "the reactants' complex": ["O -0.156 2.724 0.347", "Si 0.155 1.128 0.140", "O -1.100 0.164 0.278", "O 1.329 0.797 1.257", "Si 2.051 -0.473 1.984", "O 2.280 -1.694 0.912", "Si 2.834 -2.237 -0.529", "O 2.372 -1.248 -1.743", "Si 1.387 -0.136 -2.436", "O 0.887 0.958 -1.337", "O -1.960 -0.465 2.729", "O -2.500 3.514 -0.799", "O -0.800 -2.424 -0.309", "O -3.409 0.949 -0.696", "H -0.980 3.070 -0.082", "H -1.617 -0.224 1.822", "H 1.194 -1.004 3.065", "H 3.357 -0.018 2.503", "H 4.312 -2.258 -0.505", "H 2.277 -3.585 -0.746", "H 0.227 -0.833 -3.032", "H 2.171 0.574 -3.466", "H -1.200 -0.864 3.178", "H -2.934 2.621 -0.819", "H -2.401 3.769 -1.728", "H -0.905 -1.454 -0.093", "H -0.262 -2.774 0.415", "H -2.542 0.608 -0.310", "H -4.069 0.816 0.000"], "saddle 1": ["O 0.745 -0.265 -0.393", "Si -0.137 -0.726 0.920", "O -0.654 -2.272 1.120", "O 1.102 -0.758 2.049", "Si 2.463 0.115 2.243", "O 2.183 1.714 1.978", "Si 1.604 2.893 1.003", "O -0.031 2.826 0.928", "Si -1.406 2.045 1.368", "O -1.116 0.448 1.526", "O -1.875 -0.910 -0.736", "O 1.263 -2.574 -2.060", "O -1.495 -2.945 -2.307", "O -0.873 0.824 -2.297", "H 0.267 0.154 -1.151", "H -1.386 -2.432 0.498", "H 3.515 -0.337 1.305", "H 2.909 -0.028 3.643", "H 2.145 2.735 -0.362", "H 1.989 4.191 1.591", "H -1.866 2.552 2.677", "H -2.410 2.293 0.315", "H -2.737 -0.692 -0.355", "H 1.249 -1.793 -1.473", "H 0.305 -2.757 -2.209", "H -1.837 -2.720 -3.185", "H -1.730 -2.153 -1.715", "H -0.765 0.422 -3.171", "H -1.423 0.150 -1.750"], "intermediate 1": ["O 0.748 -1.833 -0.056", "Si -0.779 -1.506 0.606", "O -1.545 -2.509 1.725", "O 0.005 -0.604 1.911", "Si 1.406 -0.031 2.447", "O 1.769 1.422 1.738", "Si 1.140 2.646 0.862", "O -0.262 2.176 0.134", "Si -1.692 1.432 0.531", "O -1.644 -0.135 0.122", "O -1.482 -2.449 -0.726", "O 0.377 1.241 -2.589", "O 2.517 -0.093 -1.324", "O -1.189 -1.002 -2.990", "H 0.690 -2.433 -0.814", "H -1.348 -2.243 2.635", "H 2.555 -0.926 2.175", "H 1.301 0.222 3.905", "H 2.084 3.027 -0.205", "H 0.854 3.784 1.764", "H -1.947 1.650 1.972", "H -2.738 2.075 -0.290", "H -2.434 -2.587 -0.630", "H -0.200 0.448 -2.710", "H 0.086 1.642 -1.751", "H 1.947 -0.690 -0.792", "H 1.861 0.426 -1.840", "H -0.779 -1.591 -3.641", "H -1.301 -1.560 -2.170"], "saddle 2": ["O 3.106 0.175 -0.272", "Si 1.730 0.239 -1.186", "O 2.550 0.591 -2.620", "O 1.041 -1.227 -1.522", "Si 0.076 -2.035 -2.549", "O -1.449 -2.113 -1.944", "Si -2.367 -2.012 -0.589", "O -1.560 -1.203 0.587", "Si -0.076 -1.292 1.376", "O 0.900 -0.118 0.922", "O 0.681 1.504 -1.191", "O 1.340 1.957 2.438", "O -1.154 3.007 2.464", "O -1.743 1.646 0.139", "H 2.858 -0.052 0.640", "H 1.985 0.844 -3.362", "H 0.592 -3.412 -2.692", "H -0.003 -1.348 -3.857", "H -3.588 -1.247 -0.906", "H -2.684 -3.383 -0.134", "H -0.411 -1.192 2.822", "H 0.437 -2.662 1.099", "H -0.104 1.492 -0.595", "H 1.936 2.529 1.932", "H 1.181 1.153 1.845", "H -1.602 2.670 3.254", "H -0.225 2.657 2.523", "H -1.837 0.707 0.385", "H -1.609 2.122 0.993"], "the products' complex": ["O 1.268 0.600 -0.704", "Si 0.245 1.305 0.353", "O 0.860 2.719 0.878", "O -1.156 1.682 -0.404", "Si -2.784 1.583 -0.463", "O -3.296 0.106 0.020", "Si -3.176 -1.529 -0.062", "O -2.244 -1.990 -1.311", "Si -0.900 -1.792 -2.272", "O 0.456 -1.672 -1.435", "O -0.069 0.311 1.613", "O 3.365 2.512 1.876", "O 3.895 0.539 0.050", "O 0.491 -2.271 1.122", "H 0.966 -0.334 -1.055", "H 1.761 2.690 1.297", "H -3.383 2.577 0.450", "H -3.193 1.816 -1.863", "H -4.536 -2.070 -0.268", "H -2.601 -2.010 1.211", "H -1.162 -0.566 -3.082", "H -0.918 -2.976 -3.174", "H 0.141 -0.657 1.502", "H 3.374 2.149 2.775", "H 3.666 1.769 1.293", "H 4.072 -0.333 0.434", "H 2.958 0.493 -0.267", "H 0.502 -2.147 0.123", "H 1.399 -2.504 1.364"]}, "run_times": ["search by a learned potential (OrbMol-v2) plus a model of solvation (29 atoms): 666 s on 32 vCPUs (Intel Xeon).", "convergence of saddles, with the descents to their ends, by B3LYP-D4 in C-PCM water, in PySCF, 2 runs (29 atoms): 767 to 871 s each on 16 vCPUs (AMD EPYC, Intel Xeon).", "relaxation of the lowest candidates by B3LYP-D4 in C-PCM water, in PySCF, 3 runs (29 atoms): 572 to 667 s each on 16 vCPUs (AMD EPYC, Intel Xeon).", "vibrations by B3LYP-D4 in C-PCM water, in PySCF, 5 runs (29 atoms): 727 to 1,382 s each on 32 vCPUs (AMD EPYC, Intel Xeon).", "search by a learned potential (OrbMol-v2) plus a model of solvation, 3 runs (11 to 21 atoms): 283 to 364 s each on 16 vCPUs (AMD EPYC).", "relaxation of the lowest candidates by B3LYP-D4 in C-PCM water, in PySCF, 2 runs (18 to 21 atoms): 248 to 342 s each on 8 vCPUs (AMD EPYC).", "vibrations by B3LYP-D4 in C-PCM water, in PySCF, 2 runs (18 to 21 atoms): 242 to 513 s each on 16 vCPUs (AMD EPYC).", "relaxation of the lowest candidates by B3LYP-D4 in C-PCM water, in PySCF, 2 runs (3 to 11 atoms): 17 to 108 s each on 4 vCPUs (AMD EPYC).", "vibrations by B3LYP-D4 in C-PCM water, in PySCF, 2 runs (3 to 11 atoms): 7 to 101 s each on 4 vCPUs (AMD EPYC).", "search by a learned potential (OrbMol-v2) plus a model of solvation (3 atoms): 10 s on 4 vCPUs (AMD EPYC).", "def2-TZVPD single points in PySCF, in four functionals in SMD water, and in ωB97M-V also in C-PCM and a vacuum, 5 runs (29 atoms): 668 to 1,054 s each on 8 vCPUs (AMD EPYC, Intel Xeon).", "def2-TZVPD single points in PySCF, in four functionals in SMD water, and in ωB97M-V also in C-PCM and a vacuum, 4 runs (3 to 21 atoms): 18 to 651 s each on 4 vCPUs (AMD EPYC, Intel Xeon)."]}